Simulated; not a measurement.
{"formula": "AlPS4", "space_group": "I-4", "property": "refractive index and optical absorption", "method": {"name": "r²SCAN by independent particles, moved to HSE06's gap, without excitons, local fields, phonons or spin–orbit coupling", "program": "dft", "known_error": "In our tests on 54 crystals with direct gaps over 1.2 eV, it missed the refractive index measured below the gap by 3% on average, while Abbe numbers were about a quarter too high, and absorption near the edge was often only half the measured."}, "notes": ["The onsets share the error of HSE06's gap. In our tests on 150 semiconductors to which it gave 1 to 4 eV, HSE06 missed the measured gap by 0.3 eV on average, and was up to about 1 eV too narrow in ionic ones.", "Coordinates of k are in the reciprocal axes of the conventional cell.", "The remaining notes are on the crystal's structure and ground state.", "The gap in r²SCAN is typically 20 to 30% too narrow, by our tests."], "values": {"refractive_index_at_long_wavelengths": 2.22, "electronic_permittivity": 4.93, "refractive_index_at_589_nm": 2.3, "refractive_index_at_589_nm_by_polarisation": {"across c": 2.32, "along c": 2.27}, "birefringence_at_long_wavelengths": 0.055, "birefringence_at_589_nm": 0.056, "abbe_number": 21, "onset_of_direct_absorption_at_1_per_μm_eV": 4.05, "onset_above_band_gap_eV": 0.55, "onset_of_direct_absorption_at_10_per_μm_eV": 4.93, "direct_absorption_at_589_nm_per_μm": 0, "efficiency_of_an_ideal_solar_cell_0.5_μm_thick_by_direct_absorption_percent": 0.1}, "structure": {"cell": {"a": 5.605, "c": 8.714}, "sites": [["Al", "2a", 0, 0, 0], ["P", "2c", 0, 0.5, 0.25], ["S", "8g", 0.221, 0.2802, 0.374]], "relaxed_in": "r²SCAN", "starting_structure": "a calculated one from the Open Quantum Materials Database"}, "ground_state": {"method": "r²SCAN", "program": "dft", "energy_above_hull_meV_per_atom": 15, "magnetic_order": "none"}, "notes_on_the_results": {"notes": ["Every transition is moved up by 0.77 eV, which makes the least direct gap 3.77 eV, as in HSE06. The band gap in HSE06 is 3.50 eV, and without phonons nothing is absorbed between the two.", "The transition across r²SCAN's least direct gap, at the zone-boundary point k = (0, 0, 1), is weak: its Kane energy 2|p|²/m is 0.01 eV, as a mean over polarisations (0.02 across c and 0.00 along c). That is summed over the 2 transitions within about 0.03 eV of the lowest. The first transition at that point whose mean Kane energy is 1 eV or more lies 1.25 eV higher.", "Some polarisation reaches 1 per μm at 3.87 eV, and at 4.19 eV all of them do, a spread of 0.33 eV. By axis, it is first reached at 4.19 eV across c and 3.87 eV along c.", "Up to 11 eV, the mean ε₂, smoothed by 0.1 eV, has peaks of 9.3 at 6.0 eV, 7.7 at 7.6 eV, 7.1 at 8.9 eV and 6.6 at 9.7 eV.", "The remaining notes are on the crystal's structure and ground state.", "The crystal lies 15 meV per atom above another structure of this formula, one from the Materials Project in space group P-42c."]}, "run_times": {"this_property": ["HSE06 single point with band energies (6 atoms, 4×4×4 k-mesh, bands at 1 k-point): 5 s on 16 vCPUs (AMD EPYC).", "r²SCAN single point with independent-particle optics (6 atoms, 5×5×5 k-mesh, 43 bands, k·p interpolation between the k-points): 17 s on 4 vCPUs (Intel Xeon).", "r²SCAN single point with independent-particle optics (6 atoms, 5×5×5 k-mesh, 1 k-point for the optics, 13 empty bands): 7 s on 4 vCPUs (Intel Xeon).", "Together these used 2.9 vCPU-minutes."]}}